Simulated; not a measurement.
{"formula": "Nb5Mo5Si6", "space_group": "Cm", "property": "relaxed structure and formation energy", "method": {"name": "r²SCAN", "program": "dft", "known_error": "On alloys and other crystals with few anions or none in our tests, it missed measured formation enthalpies by 0.05 eV per atom and volumes by 1.5% on average. Its competing phases and elements may have used any of our builds. Put on one zero, their energies agreed within 0.13 meV per atom in nine of ten, but about one magnetic run in fifty ended in another state."}, "notes": ["A learned potential took the relaxation's first steps, and DFT finished it. No distortion of lower symmetry was looked for, except any that an order of spins or orbitals brings, so the crystal may be unstable against one.", "The hull is built from a list of measured and predicted phases of these elements, in the same method. Most of those were relaxed by a learned potential and then loosely by DFT, which in a few left the potential's cell as it was.", "In our tests the cohesive energies of 22 transition metals missed by 0.4 eV per atom on average, and a compound carries its elements' errors in proportion.", "The states at the Fermi level are averaged over about 0.1 eV.", "A label such as Nb1 counts that element's sites, in the structure's order.", "The formation energy is relative to bcc Nb, bcc Mo and diamond Si.", "Our list of phases has no other structure of this formula, so none was compared.", "The relaxed crystal is itself among the listed phases, one from the Materials Project."], "values": {"formation_energy_eV_per_atom": -0.522, "energy_above_hull_meV_per_atom": 60, "cohesive_energy_eV_per_atom": 6.04, "band_gap_eV": 0.0, "states_at_fermi_level_per_eV_per_atom": 0.57, "unenhanced_sommerfeld_coefficient_mJ_per_K2_per_mol_of_atoms": 1.36, "density_g_per_cm3": 7.67, "volume_Å3_per_atom": 15.07, "magnetic_order": "none", "dimensions_of_bonding": 3, "is_polar": true, "nearest_neighbours_Å": {"Si–Si": 2.49, "Nb–Nb": 2.5, "Mo–Si": 2.54, "Nb–Si": 2.57}, "neighbours": {"Nb1": "6 Si at 2.58 to 2.85 Å, 7 Mo at 2.77 to 3.28 Å and 2 Nb at 3.07 Å", "Nb2 and Nb3": "6 Si at 2.57 to 2.88 Å, 5 Mo (1 at 2.82 to 2.83 and 4 at 3.19 to 3.27 Å) and 4 Nb at 2.93 to 3.09 Å", "Nb4": "5 Nb (2 at 2.50 to 2.51 and 3 at 3.07 to 3.09 Å), 4 Si (2 at 2.64, 1 at 2.65 and 1 at 2.67 Å) and 5 Mo at 3.07 to 3.11 Å", "Mo1": "6 Si at 2.56 to 2.87 Å, 5 Nb at 2.83 to 3.28 Å and 4 Mo (2 at 2.90 and 2 at 3.24 Å)", "Mo2 and Mo4": "6 Si at 2.57 to 2.90 Å, 6 Nb at 2.77 to 3.27 Å and 3 Mo (2 at 2.87 to 2.90 and 1 at 3.27 Å)", "Mo3": "6 Si at 2.54 to 2.86 Å, 5 Mo (1 at 2.84, 2 at 3.24 and 2 at 3.27 Å) and 4 Nb (2 at 2.92 and 2 at 3.07 Å)", "Mo5": "6 Si at 2.57 to 2.90 Å, 3 Mo (1 at 2.84 and 2 at 2.87 Å) and 6 Nb at 3.11 to 3.27 Å", "Si1": "6 Mo at 2.56 to 2.90 Å and 4 Nb (1 at 2.57, 1 at 2.62 and 2 at 2.65 Å)", "Si2 and Si4": "5 Mo at 2.54 to 2.89 Å and 5 Nb at 2.58 to 2.88 Å", "Si3": "4 Mo (1 at 2.57, 1 at 2.59 and 2 at 2.90 Å) and 6 Nb at 2.58 to 2.86 Å", "Si5": "2 Si at 2.49 and 2.52 Å, 5 Mo at 2.59 to 2.63 Å and 3 Nb (1 at 2.63, 1 at 2.64 and 1 at 2.65 Å)"}, "lowest_mixture_of_other_formulas": [{"formula": "NbMoSi", "space_group": "P-62m", "share_of_atoms": 0.82, "formation_energy_eV_per_atom": -0.586, "structure_is_from": "OQMD"}, {"formula": "MoSi2", "space_group": "I4/mmm", "share_of_atoms": 0.117, "formation_energy_eV_per_atom": -0.471, "structure_is_from": "the Materials Project"}, {"formula": "Nb5Si3", "space_group": "I4/mcm", "share_of_atoms": 0.062, "formation_energy_eV_per_atom": -0.738, "structure_is_from": "the Materials Project"}], "energy_above_that_mixture_meV_per_atom": 60}, "structure": {"cell": {"a": 13.852, "b": 5.01, "c": 9.787, "beta": 134.79}, "sites": [["Nb", "2a", 0, 0, 0], ["Nb", "2a", 0.1545, 0, 0.7058], ["Nb", "2a", 0.5006, 0, 0.5542], ["Nb", "4b", 0.0769, 0.2497, 0.3525], ["Mo", "2a", 0.2984, 0, 0.147], ["Mo", "2a", 0.3567, 0, 0.7027], ["Mo", "2a", 0.6521, 0, 0.1514], ["Mo", "2a", 0.7992, 0, 0.9983], ["Mo", "2a", 0.8574, 0, 0.5604], ["Si", "2a", 0.2445, 0, 0.3497], ["Si", "2a", 0.4116, 0, 0.0173], ["Si", "2a", 0.7443, 0, 0.6867], ["Si", "2a", 0.9047, 0, 0.3493], ["Si", "4b", 0.0794, 0.2519, 0.857]], "relaxed_in": "r²SCAN", "before_relaxation": {"source": "a calculated one from the Materials Project", "space_group": "Cm", "cell": {"a": 13.909, "b": 5.046, "c": 9.819, "beta": 134.85}, "sites": [["Nb", "2a", 0, 0, 0], ["Nb", "2a", 0.1529, 0, 0.7057], ["Nb", "2a", 0.5002, 0, 0.5538], ["Nb", "4b", 0.0761, 0.2497, 0.3521], ["Mo", "2a", 0.2964, 0, 0.146], ["Mo", "2a", 0.3562, 0, 0.7037], ["Mo", "2a", 0.6526, 0, 0.1519], ["Mo", "2a", 0.7977, 0, 0.9975], ["Mo", "2a", 0.855, 0, 0.5557], ["Si", "2a", 0.2445, 0, 0.3503], ["Si", "2a", 0.4101, 0, 0.0164], ["Si", "2a", 0.745, 0, 0.6884], ["Si", "2a", 0.9038, 0, 0.3482], ["Si", "4b", 0.0774, 0.2519, 0.8554]]}}, "notes_on_the_results": {"notes": ["No lower state came from starting with parallel or opposed spins."]}, "run_times": {"relaxation_and_ground_state": ["The learned potential PET-MAD, first guess at the structure, which DFT may not use (16 atoms): 11 s on 4 vCPUs (Intel Xeon).", "r²SCAN single point, 2 runs (16 atoms): 15 s (144 k-points, light settings) and 26 s (45 k-points, spin-polarised) on 4 vCPUs (AMD EPYC).", "r²SCAN single point, 13 runs (16 atoms): from 11 s (144 k-points, spin-polarised, light settings) to 18 s (375 k-points) on 16 vCPUs, summing to 3.2 min.", "r²SCAN relaxation (16 atoms, 160 k-points, 7 steps): 23 s on 16 vCPUs (AMD EPYC).", "r²SCAN single point with band energies (16 atoms, 180 k-points, bands at 276 k-points): 39 s on 16 vCPUs (AMD EPYC).", "Together these used 71 vCPU-minutes."]}}